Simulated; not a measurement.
{"formula": "LuGa", "space_group": "Cmcm", "property": "orbital make-up of the electronic states", "method": {"name": "r²SCAN, with Löwdin's projections of the states", "program": "our DFT code", "known_error": "In our tests on 61 crystals, our DFT code and VASP agreed within 0.05 eV on a centre and 1 point on a share nine times in ten, but another choice of orbitals often changes a share by 10 to 60% of itself, and typically moves a centre by 0.1 eV, or by 0.3 for an early metal's d and 0.7 for a metal's p."}, "notes": ["Our DFT code projects the states on free atoms' orbitals, made orthogonal by Löwdin's method, and our own script averages over energy, so counts and shares are approximate.", "A shell's centre is the mean energy of the middle 80% of its filled states, over all its element's atoms, and its marks are the means around their 10% and 90% points. Its count includes its share of the bonds, so a formally empty shell has one too.", "Energies are from the Fermi level, and states are counted down to −12 eV, or −17 for Lu 5d, Ga 4s and Ga 4p. A shell may have gaps between its marks, so its centre is a mean and needn't be a level. Weight in a distant band can pull a mark far out, and the centre too.", "Densities of states are of both spins, and are converged to about 5%, except beside narrow peaks and in dips. Those at the Fermi level are averaged over about 0.1 eV, so beside a steep edge they take in its tail.", "The rest of the states lies in shells that aren't named, such as most elements' outer s, or in no orbital, as between the atoms. Most metals' empty p shells aren't projected on, so their neighbours' counts and shares take in part of that weight.", "The d shell of Lu is wide enough to take in part of the neighbours' states, so its weight in the filled states and at the Fermi level can be too high.", "r²SCAN puts Lu's filled 4f levels too high, so their centre is too shallow.", "These states are calculated without spin–orbit coupling, which would split Lu 4f."], "caution": "The crystal's structure or ground state is in some doubt; see the notes after the results.", "values": {"filled_shells": {"Lu 5d": {"electrons_per_atom": 2.0, "centre_eV": -1.99, "lower_mark_eV": -6.3, "upper_mark_eV": -0.3}, "Lu 4f": {"electrons_per_atom": 14.0, "centre_eV": -4.93, "lower_mark_eV": -5.0, "upper_mark_eV": -4.9}, "Ga 4s": {"electrons_per_atom": 1.0, "centre_eV": -6.45, "lower_mark_eV": -8.7, "upper_mark_eV": -2.9}, "Ga 4p": {"electrons_per_atom": 2.4, "centre_eV": -2.2, "lower_mark_eV": -6.2, "upper_mark_eV": -0.6}}, "states_at_the_fermi_level_per_eV_per_atom": 0.54, "mean_states_per_eV_per_atom_in_ranges_from_the_fermi_level": {"−1.5 to 0 eV": 0.76, "−0.3 to 0 eV": 0.51, "0 to 0.3 eV": 0.59, "0 to 1.5 eV": 0.5}, "shares_at_the_fermi_level_percent": {"Lu 5d": 71, "Ga 4p": 24, "Ga 4s": 1, "the rest": 4}, "states_at_the_fermi_level_per_eV_per_atom_of_its_element": {"Lu 5d": 0.77, "Lu 4f": 0.002, "Ga 4s": 0.011, "Ga 4p": 0.26}}, "structure": {"cell": {"a": 4.206, "b": 10.52, "c": 3.975}, "sites": [["Lu", "4c", 0, 0.1391, 0.25], ["Ga", "4c", 0, 0.4227, 0.25]], "relaxed_in": "r²SCAN", "starting_structure": "a calculated one from the Materials Project"}, "ground_state": {"method": "r²SCAN", "program": "our DFT code", "energy_above_hull_meV_per_atom": 0, "magnetic_order": "ferromagnetic", "kind_of_order_is_decided_in_this_method": false}, "notes_on_the_results": {"notes": ["Within 1.5 eV of the Fermi level the density of states, per eV and atom and averaged over about 0.1 eV, is highest (1.12) at −0.80 eV. It stays above half of that from −1.43 to −0.43 eV. Within 1.5 eV of the Fermi level it is lowest (0.44) at the upper end of that range.", "The remaining notes are on the crystal's structure and ground state.", "The magnetic order is undecided, since the lowest states are too close to rank with confidence. DFT often gives a metal weak moments that the real one lacks, so this one's may not be real."]}, "run_times": {"this_property": ["Our DFT code, r²SCAN single point with density of states (4 atoms, 9×9×9 k-mesh, 17×17×17 k-mesh for the density of states, spin-polarised): 35 s on 16 vCPUs (AMD EPYC)."]}}